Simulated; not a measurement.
{"formula": "La2RuRh3P4", "space_group": "P-4m2", "property": "surface energy and work function", "of": {"face": "(0 0 1)", "terminations": ["La, with Rh at 1.24 Å beneath it as cut", "P, with RuRh at 1.25 Å beneath it as cut"]}, "method": {"name": "r²SCAN on a slab", "program": "dft", "known_error": "In our r²SCAN tests, work functions were 0.2 eV too low on average and up to 0.7 (37 faces of 16 crystals), and five elements' mean surface energies within 21% of measurement; compounds' are untested."}, "notes": ["The surface stress is rough: in our test on one face of a metal, it went from 0.8 to 1.9 N/m with the mesh and the thickness.", "The cut breaks 22.7 La–P (3.22 Å), 11.4 La–Rh (3.27 Å), 11.4 La–Ru (3.27 Å) and 5.7 Rh–P (2.49 Å) bonds per nm², for the two new faces together.", "The slab's two sides differ, so its energy and stress are their means, and any pair of numbers is in the order of the terminations.", "The slab is bare and stoichiometric. A learned potential (PET-OMat) chose its cut and starting positions, from which r²SCAN relaxed it, with its middle held. A reconstruction may have been missed, and no other thickness was tried."], "values": {"mean_surface_energy_J_per_m2": 1.48, "work_function_eV": [2.61, 4.86], "mean_tensile_surface_stress_averaged_over_directions_N_per_m": 0.3, "outer_atoms_move_out_from_slab_middle_A": [{"La": -0.07}, {"P": -0.25}]}, "structure": {"cell": {"a": 4.197, "c": 9.6}, "sites": [["La", "2g", 0, 0.5, 0.2611], ["Ru", "1a", 0, 0, 0], ["Rh", "1b", 0.5, 0.5, 0], ["Rh", "2g", 0, 0.5, 0.6101], ["P", "1c", 0.5, 0.5, 0.5], ["P", "1d", 0, 0, 0.5], ["P", "2g", 0, 0.5, 0.8695]], "relaxed_in": "r²SCAN", "starting_structure": "a calculated one from the Alexandria database", "slab": {"atoms": 20, "thickness_A": 19.2, "surface_cell": {"a": 4.2, "b": 4.2, "gamma": 90.0}}}, "ground_state": {"method": "r²SCAN", "program": "dft", "energy_above_hull_meV_per_atom": 5, "magnetic_order": "none"}, "notes_on_the_results": {"notes": ["Another cut of this face gives 1.54 J/m², as the mean of its two sides."]}, "run_times": {"this_property": ["The learned potential PET-OMat, first guess at the structure, which DFT may not use (10 atoms): 10 s on 4 vCPUs (AMD EPYC).", "The learned potential PET-OMat, screening and relaxations of candidate slabs, 3 runs (at most 112 atoms): from 22 s (1 face) to 4.7 min (13 faces) on 16 vCPUs, summing to 6.7 min.", "r²SCAN relaxation in a fixed cell, 4 runs (cell with vacuum): from 52 s (20 atoms, 81 k-points, 5 steps) to 2.4 min (40 atoms, 49 k-points, 5 steps) on 16 vCPUs, summing to 6.5 min.", "r²SCAN single point, 8 runs: from 8 s (10 atoms, 1,183 k-points) to 2.5 min (40 atoms, 100 k-points, cell with vacuum) on 16 vCPUs, summing to 9.0 min.", "Together these used 5.9 vCPU-hours.", "These runs were for 4 cuts of its faces together."]}}